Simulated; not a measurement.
{"material": "amorphous SiO₂/largely crystalline HfO₂ with an oxide layer of 50% B and 50% Zr", "family": "dipole layers between amorphous silica and largely crystalline hafnia", "design": {"dopant": "B", "codopant": "Zr", "share": 50}, "added_cations_1e14_per_cm2": {"B": 3.63, "Zr": 3.63}, "method": "Learned potentials made this structure. NEP89 quenched the two films, and PET-MAD relaxed them, and then, with every mass set to 25 u, melted the middle of the stack at 5000 K, held it at 3200 K for 4.5 ps, cooled it to 1400 K in 9 ps and then to 100 K, and relaxed it. r²SCAN at 500 eV (PAW, Γ point, dipole correction) then relaxed it for up to 12 steps, towards 0.12 eV/Å. Atoms tagged 0 stayed where the potentials put them, and those tagged 2 moved as one body. The undoped stacks' and crystalline oxides' values were calculated beforehand in the DFT code, with the same PAW files. A threshold shift is the vacuum step of a blank, which is the same stack with a layer of HfO₂, less this stack's.", "check_against_measurements": "This method missed its check: for six elements, differences between mean shifts were 0.32 V off, where 0.25 was allowed and predicting no change gives 0.44. That supports a large change's direction, and not its size. The other quantities are unchecked. No measured shift was compared for B. No measured shift was compared for Zr.", "limits": "There is no silicon channel, gate metal or fixed charge, and the layer was put at the interface by hand. The potentials have no explicit long-range electrostatics. PET-MAD's energies favour large dipoles more than r²SCAN's do, so it probably exaggerates differences between layers. The slab's free faces can set its gap. The melt's height is fixed by an assumed volume for each oxide, which the added thickness mostly repeats.", "note": "This is one small glass. Its step scatters from glass to glass by 0.6 to 1.2 V, depending on the layer, so only the mean of many is a prediction. A state's shares are as the DFT code divides it among the atoms, and another division would give other shares.", "zero_of_the_shifts": "The blank only adds HfO₂ to HfO₂, which should shift nothing, yet its vacuum step lies 0.26 ± 0.05 V from that of the stack with no layer, for an unknown cause. So the zero of these shifts is unsure by about that much, and those from the blank were mostly more negative than the measured ones. This layer's mean shift is negative from the blank and positive from the stack with no layer, so the calculation doesn't show which way it moves a threshold.", "threshold_shift_of_all_cells_V": {"mean": -0.126, "standard_error": 0.064, "cells": 127, "mean_from_the_stack_with_no_layer": 0.138}, "r2SCAN": {"vacuum_step_hafnia_less_silica_eV": -1.569, "slab_gap_eV": 4.003, "highest_filled_state_shares": {"O": 0.93, "Si": 0.06, "Hf": 0.0, "B": 0.0, "Zr": 0.0}, "lowest_empty_state_shares": {"O": 0.39, "Si": 0.0, "Hf": 0.54, "B": 0.0, "Zr": 0.07}, "threshold_shift_V": -0.289, "largest_force_left_eV_per_angstrom": 0.111, "dopants": {"B": {"effective_coordination_number": 3.19, "oxygen_bond_angstrom": 1.397, "share_of_its_oxygens_on_Si": 0.23, "share_of_its_oxygens_on_Hf": 0.46}, "Zr": {"effective_coordination_number": 5.38, "oxygen_bond_angstrom": 2.085, "share_of_its_oxygens_on_Si": 0.15, "share_of_its_oxygens_on_Hf": 0.7}}, "Si_O_Si_bridges": 42, "oxygens_on_one_Si": 11, "O_O_bonds": 0}, "structure_from_the_learned_potentials": {"cell_angstrom": [10.5, 10.5, 29.0], "elements": "O O Si O Si O O O O O Si Si O O O O O O O Si O O Si O O O O O Si O O O O Si O Si O Si O O Si O O O Si O O O Si O Si Si Si Si Si O O O O O O O O O Si Si Si Si O Si O Si Hf O O O Hf Hf O O O O O O Hf Hf O O O O O O O O O O O O O O O Hf Hf O O Hf Hf O O Hf Hf O O O Hf O O Hf Hf Hf O Hf O O O O O Hf O O Hf Hf O Hf O O O O Hf Hf O O Hf Hf O B O B Zr Zr O O O Zr O O Zr B B O O O O O O O", "tags": "0001001101111000001110110011010100000101011001001011111111001111100000001122122121212221211112212222221121111222212211221121211222112111121211121111111111111111111111", "positions_angstrom": [[3.497, 2.172, 6.298], [4.709, 10.22, 8.625], [0.591, 2.062, 8.66], [7.381, 2.515, 9.475], [2.102, 1.363, 6.308], [1.678, 7.81, 5.2], [0.92, 1.858, 10.207], [5.19, 6.441, 16.471], [9.574, 1.588, 8.316], [2.523, 10.091, 10.371], [6.041, 3.401, 9.247], [10.263, 5.376, 11.749], [3.311, 5.015, 9.674], [1.025, 2.388, 5.643], [9.637, 4.157, 6.391], [4.038, 8.484, 5.852], [7.383, 0.137, 8.267], [5.687, 0.768, 6.458], [4.639, 6.54, 10.884], [4.275, 4.912, 11.029], [9.914, 6.041, 10.324], [10.448, 8.305, 8.933], [4.116, 0.075, 10.188], [5.505, 3.916, 10.68], [1.365, 6.654, 7.581], [8.922, 6.267, 8.011], [8.24, 8.14, 10.018], [2.295, 7.547, 9.816], [2.509, 8.99, 5.958], [9.373, 9.01, 12.391], [2.26, 10.498, 5.433], [5.053, 1.228, 13.77], [4.19, 7.248, 8.229], [8.236, 1.189, 9.135], [9.948, 6.637, 5.665], [6.011, 10.142, 7.599], [7.526, 5.428, 5.971], [3.609, 6.644, 9.6], [5.747, 3.474, 6.373], [6.55, 7.748, 17.979], [4.978, 2.168, 6.912], [9.196, 5.924, 12.817], [1.574, 1.177, 12.514], [4.911, 2.234, 8.555], [9.001, 5.64, 6.52], [8.58, 9.435, 15.458], [5.216, 6.1, 6.333], [1.629, 1.094, 7.856], [2.109, 1.073, 11.004], [0.963, 3.523, 8.02], [7.267, 8.782, 14.73], [9.347, 7.138, 9.306], [5.072, 10.184, 13.193], [2.254, 5.106, 13.248], [8.968, 6.397, 14.328], [3.587, 4.58, 12.445], [6.047, 8.702, 15.783], [1.423, 3.905, 13.952], [6.573, 4.87, 8.426], [2.074, 9.091, 7.511], [4.881, 3.083, 15.233], [4.97, 10.092, 11.52], [8.61, 0.312, 10.47], [3.862, 9.49, 14.056], [8.742, 9.309, 11.042], [6.244, 4.941, 6.819], [4.938, 7.596, 6.861], [1.471, 7.997, 8.506], [6.199, 8.6, 7.133], [1.042, 6.544, 5.982], [1.518, 5.007, 5.698], [0.704, 3.779, 6.418], [1.165, 1.125, 18.302], [1.197, 4.951, 20.076], [6.38, 6.506, 21.985], [9.88, 3.983, 21.795], [6.371, 3.792, 19.671], [8.129, 5.39, 22.277], [8.125, 9.27, 23.731], [3.753, 4.648, 17.868], [6.379, 3.981, 21.793], [8.165, 5.159, 20.174], [2.879, 6.505, 21.986], [6.604, 5.135, 18.161], [4.629, 5.391, 22.277], [1.128, 0.143, 22.263], [8.132, 6.831, 23.797], [8.107, 7.895, 19.98], [9.878, 1.262, 21.977], [8.907, 5.078, 15.308], [1.081, 10.076, 19.947], [9.708, 0.183, 18.106], [8.141, 2.687, 19.419], [4.626, 9.27, 23.735], [4.629, 6.83, 23.8], [2.461, 7.375, 18.944], [6.376, 9.234, 21.781], [4.627, 4.017, 23.746], [9.879, 6.508, 21.975], [4.627, 1.575, 23.791], [9.879, 9.236, 21.779], [6.38, 7.98, 23.367], [10.327, 8.805, 16.179], [4.348, 0.913, 16.089], [2.879, 9.231, 21.781], [9.647, 9.255, 19.626], [10.039, 3.817, 19.617], [8.086, 10.437, 20.108], [2.666, 6.212, 14.368], [1.128, 5.391, 22.276], [9.879, 7.978, 23.362], [1.13, 4.017, 23.748], [1.128, 1.574, 23.794], [4.648, 2.598, 19.892], [2.879, 7.98, 23.368], [2.878, 1.257, 21.975], [4.664, 10.446, 20.067], [7.98, 1.322, 17.938], [9.879, 2.724, 23.375], [6.378, 2.723, 23.373], [8.893, 1.639, 13.675], [0.192, 2.467, 13.139], [8.127, 4.016, 23.749], [8.148, 1.807, 16.039], [2.877, 3.981, 21.792], [6.564, 9.564, 13.479], [4.763, 7.928, 20.001], [4.627, 0.141, 22.261], [1.124, 6.829, 23.797], [6.378, 1.258, 21.979], [8.168, 6.459, 18.562], [4.576, 1.238, 18.323], [8.128, 1.574, 23.795], [3.019, 9.079, 19.712], [10.449, 2.779, 17.794], [9.696, 7.991, 17.953], [2.936, 10.374, 18.142], [1.127, 9.269, 23.733], [2.861, 3.702, 19.655], [8.128, 0.144, 22.262], [1.111, 2.371, 19.959], [4.591, 5.171, 20.15], [6.382, 9.119, 19.63], [2.878, 2.723, 23.371], [1.454, 5.563, 16.307], [9.015, 1.913, 14.989], [3.628, 1.621, 10.646], [1.989, 6.547, 15.523], [4.21, 6.589, 18.532], [5.297, 4.399, 16.635], [1.286, 5.8, 12.14], [10.145, 3.764, 11.767], [6.39, 0.11, 18.153], [10.457, 4.292, 16.302], [10.168, 7.295, 14.925], [2.806, 2.339, 18.075], [3.182, 9.561, 15.951], [5.609, 7.859, 16.785], [4.773, 1.73, 15.015], [7.585, 7.223, 14.377], [10.29, 2.498, 15.228], [1.23, 10.317, 16.284], [6.032, 2.7, 17.782], [1.935, 7.872, 15.927], [9.623, 5.132, 18.044], [4.356, 8.443, 17.331]]}, "structure_after_r2SCAN": {"cell_angstrom": [10.5, 10.5, 29.0], "elements": "O O Si O Si O O O O O Si Si O O O O O O O Si O O Si O O O O O Si O O O O Si O Si O Si O O Si O O O Si O O O Si O Si Si Si Si Si O O O O O O O O O Si Si Si Si O Si O Si Hf O O O Hf Hf O O O O O O Hf Hf O O O O O O O O O O O O O O O Hf Hf O O Hf Hf O O Hf Hf O O O Hf O O Hf Hf Hf O Hf O O O O O Hf O O Hf Hf O Hf O O O O Hf Hf O O Hf Hf O B O B Zr Zr O O O Zr O O Zr B B O O O O O O O", "tags": "0001001101111000001110110011010100000101011001001011111111001111100000001122122121212221211112212222221121111222212211221121211222112111121211121111111111111111111111", "positions_angstrom": [[3.497, 2.172, 6.298], [4.709, 10.22, 8.625], [0.591, 2.062, 8.66], [7.397, 2.522, 9.457], [2.102, 1.363, 6.308], [1.678, 7.81, 5.2], [0.939, 1.774, 10.205], [5.456, 6.424, 16.125], [9.574, 1.588, 8.316], [2.582, 10.031, 10.364], [6.055, 3.393, 9.223], [10.354, 5.367, 11.597], [3.336, 4.98, 9.576], [1.025, 2.388, 5.643], [9.637, 4.157, 6.391], [4.038, 8.484, 5.852], [7.383, 0.137, 8.267], [5.687, 0.768, 6.458], [4.591, 6.482, 10.889], [4.266, 4.847, 10.95], [9.974, 6.064, 10.224], [10.448, 8.305, 8.933], [4.151, 0.056, 10.135], [5.521, 3.885, 10.656], [1.365, 6.654, 7.581], [8.922, 6.267, 8.011], [8.224, 8.143, 10.017], [2.288, 7.518, 9.808], [2.509, 8.99, 5.958], [9.607, 8.98, 12.258], [2.26, 10.498, 5.433], [5.374, 1.161, 13.468], [4.19, 7.248, 8.229], [8.236, 1.189, 9.135], [9.948, 6.637, 5.665], [6.011, 10.142, 7.599], [7.526, 5.428, 5.971], [3.596, 6.619, 9.579], [5.747, 3.474, 6.373], [6.883, 7.699, 17.583], [4.978, 2.168, 6.912], [9.256, 5.793, 12.679], [1.679, 1.14, 12.498], [4.911, 2.234, 8.555], [9.001, 5.64, 6.52], [8.824, 9.412, 15.157], [5.216, 6.1, 6.333], [1.629, 1.094, 7.856], [2.162, 1.006, 10.977], [0.963, 3.523, 8.02], [7.507, 8.762, 14.45], [9.333, 7.165, 9.279], [5.337, 10.117, 12.93], [2.288, 5.105, 13.109], [9.118, 6.325, 14.174], [3.528, 4.411, 12.308], [6.25, 8.736, 15.467], [1.353, 3.987, 13.852], [6.573, 4.87, 8.426], [2.074, 9.091, 7.511], [5.159, 3.026, 14.893], [5.164, 10.037, 11.294], [8.603, 0.315, 10.473], [4.122, 9.43, 13.765], [8.786, 9.308, 11.021], [6.244, 4.941, 6.819], [4.938, 7.596, 6.861], [1.471, 7.997, 8.506], [6.199, 8.6, 7.133], [1.042, 6.544, 5.982], [1.518, 5.007, 5.698], [0.704, 3.779, 6.418], [1.492, 1.046, 17.903], [1.542, 4.86, 19.691], [6.724, 6.403, 21.585], [10.224, 3.88, 21.395], [6.696, 3.722, 19.276], [8.474, 5.287, 21.877], [8.47, 9.167, 23.331], [4.115, 4.555, 17.486], [6.724, 3.878, 21.393], [8.476, 5.078, 19.783], [3.224, 6.402, 21.586], [6.926, 5.084, 17.778], [4.973, 5.288, 21.877], [1.472, 0.04, 21.863], [8.477, 6.728, 23.397], [8.444, 7.809, 19.595], [10.223, 1.159, 21.577], [9.023, 5.042, 15.188], [1.414, 9.977, 19.547], [10.027, 0.091, 17.689], [8.472, 2.61, 19.028], [4.971, 9.168, 23.334], [4.974, 6.727, 23.4], [2.794, 7.254, 18.606], [6.721, 9.131, 21.381], [4.972, 3.914, 23.346], [10.224, 6.405, 21.575], [4.971, 1.472, 23.391], [10.224, 9.134, 21.379], [6.724, 7.877, 22.967], [10.603, 8.801, 15.834], [4.654, 0.859, 15.762], [3.224, 9.128, 21.38], [9.981, 9.167, 19.233], [10.376, 3.734, 19.235], [8.424, 10.357, 19.699], [2.868, 6.178, 14.164], [1.472, 5.288, 21.876], [10.224, 7.875, 22.962], [1.474, 3.914, 23.348], [1.473, 1.471, 23.394], [4.97, 2.51, 19.53], [3.224, 7.877, 22.968], [3.223, 1.154, 21.575], [4.99, 10.344, 19.677], [8.276, 1.21, 17.6], [10.224, 2.621, 22.975], [6.723, 2.62, 22.973], [8.931, 1.603, 13.321], [0.229, 2.434, 12.878], [8.472, 3.914, 23.349], [8.214, 1.686, 15.694], [3.222, 3.878, 21.392], [6.84, 9.479, 13.136], [5.107, 7.822, 19.653], [4.972, 0.038, 21.861], [1.469, 6.726, 23.397], [6.723, 1.155, 21.579], [8.501, 6.376, 18.169], [4.9, 1.179, 17.955], [8.473, 1.472, 23.395], [3.363, 8.979, 19.309], [10.808, 2.735, 17.397], [10.022, 7.925, 17.574], [3.243, 10.316, 17.767], [1.472, 9.166, 23.333], [3.188, 3.611, 19.263], [8.473, 0.041, 21.862], [1.428, 2.277, 19.571], [4.939, 5.076, 19.762], [6.706, 9.02, 19.245], [3.223, 2.62, 22.971], [1.714, 5.545, 16.126], [9.056, 1.843, 14.649], [3.664, 1.582, 10.627], [2.221, 6.521, 15.336], [4.547, 6.49, 18.185], [5.646, 4.361, 16.243], [1.348, 5.844, 12.021], [10.3, 3.762, 11.505], [6.693, 0.03, 17.795], [10.734, 4.234, 15.947], [10.376, 7.196, 14.69], [3.126, 2.267, 17.693], [3.469, 9.516, 15.655], [5.88, 7.833, 16.46], [5.074, 1.675, 14.698], [7.76, 7.181, 14.2], [10.318, 2.43, 14.906], [1.539, 10.32, 15.92], [6.334, 2.651, 17.428], [2.16, 7.861, 15.684], [9.967, 5.07, 17.722], [4.642, 8.403, 17.069]]}, "run_times": ["melt and quench of 2 cells with the learned potential PET-MAD, 64 runs (166 atoms): 2,030 to 6,661 s each on 4 vCPUs (AMD EPYC, Intel Xeon).", "r²SCAN relaxation, 127 runs (166 atoms): 93 to 760 s each on 16 vCPUs (AMD EPYC, Intel Xeon).", "HSE06 single point, 4 runs (166 atoms): 392 to 608 s each on 16 vCPUs (AMD EPYC)."]}